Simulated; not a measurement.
{"formula": "ZnBe3Te4", "space_group": "P-43m", "property": "lattice thermal conductivity", "of": {"temperature_K": 600}, "method": {"name": "the phonons' Boltzmann equation with three-phonon, four-phonon and isotope scattering, and wave-like tunnelling between branches, on forces from r²SCAN", "program": "The DFT code, phono3py 4.13 and FourPhonon 1.3, with our own scripts for the force constants", "known_error": "In our test of r²SCAN near 300 K on 44 crystals that are bonded in three dimensions, it lay typically 13% above single crystals' measured values and 50% above polycrystals', and one in ten was off by a factor of 2."}, "notes": ["Zn and Be are ordered here on sites with like surroundings, over which a real sample may mix them at random. The conductivity is the ordered model's. Scattering by disorder is left out, so the disordered alloy's may be several times lower, above all where it mixes unlike masses.", "The conductivity is a mean over directions, for the perfect lattice as it is at 0 K, whether or not that survives to this temperature.", "The force constants were fitted to the forces in 78 randomly displaced supercells, with Born charges found by perturbation theory with r²SCAN.", "The strongest bonds set the cubic forces' share, which says little of a loosely held atom.", "The carriers' medians are weighted by the heat that each mode carries, and that of the free path needn't be the product of the other two. These medians follow whichever modes still carry the heat, so more scattering can raise them.", "Branches are counted from the lowest at each wavevector.", "The phonons' mesh has 1,331 wavevectors, and a listed mode's share of the heat is that of all its equivalent wavevectors together. The modes nearest Γ also stand for the longer waves that the mesh misses, so their shares, and those of the lowest frequencies, depend on the mesh. The four-phonon rates are sampled at random, so the lifetime and share of a mode that is scattered mostly that way can be far off.", "Tunnelling between branches is in the conductivity, and is left out of the shares of the heat and of the medians.", "The grains' walls are taken to scatter every phonon.", "Wavevectors q are in the reciprocal axes of the conventional cell.", "The values leave out spin–orbit coupling.", "The remaining notes are on the crystal's structure and ground state.", "The gap in r²SCAN is typically 20 to 30% too narrow, by our tests.", "With spin–orbit coupling a gap in r²SCAN is usually too narrow, so it needn't be nearer the real one than the gap without."], "structure": {"cell": {"a": 5.777}, "sites": [["Zn", "1a", 0, 0, 0], ["Be", "3c", 0, 0.5, 0.5], ["Te", "4e", 0.2595, 0.2595, 0.2595]], "relaxed_in": "r²SCAN", "starting_structure": "a calculated one, made by putting other elements into a structure from the Materials Project or the Crystallography Open Database and relaxing it with the learned potential PET-OMat"}, "values": {"conductivity_W_per_m_K": 11, "isotopically_pure_conductivity_W_per_m_K": 11, "conductivity_in_100_nm_grains_W_per_m_K": 6.0, "frequency_below_which_heat_is_carried_in_100_nm_grains_cm-1": {"50%": 76, "90%": 128}, "percent_of_heat_by_the_lowest_three_branches_in_100_nm_grains": 50, "lattice_thermal_diffusivity_mm2_per_s": 6.5, "isochoric_heat_capacity_MJ_per_m3_K": 1.66, "heat_carriers": {"median_free_path_nm": 57, "median_speed_km_per_s": 2.2, "median_lifetime_ps": 21, "percent_of_heat_capacity_that_carries_half_the_heat": 2.0}, "frequency_below_which_heat_is_carried_cm-1": {"50%": 53, "90%": 111}, "percent_of_heat_by_frequency_cm-1": {"0 to 20": 12, "20 to 40": 24, "40 to 60": 20, "60 to 80": 14, "80 to 100": 15, "100 to 120": 7, "120 to 140": 6, "over 140": 3}, "percent_of_heat_by_branch": {"1": 31, "2": 18, "3": 19, "4": 2, "5": 5, "6": 5, "7 to 24": 20}, "modes_that_carry_the_most_heat": [{"branch": 3, "at": "q = (1/11, 0, 0)", "equivalent_wavevectors": 6, "frequency_cm-1": 22, "speed_km_per_s": 4.2, "lifetime_ps": 240, "percent_of_heat": 6.8}, {"branch": 1, "at": "q = (1/11, 1/11, 0)", "equivalent_wavevectors": 12, "frequency_cm-1": 16, "speed_km_per_s": 2.2, "lifetime_ps": 430, "percent_of_heat": 5.8}, {"branch": 1, "at": "q = (2/11, 1/11, 0)", "equivalent_wavevectors": 24, "frequency_cm-1": 28, "speed_km_per_s": 2.6, "lifetime_ps": 110, "percent_of_heat": 3.3}, {"branch": 2, "at": "q = (1/11, 0, 0)", "equivalent_wavevectors": 6, "frequency_cm-1": 15, "speed_km_per_s": 2.9, "lifetime_ps": 230, "percent_of_heat": 3.1}, {"branch": 1, "at": "q = (1/11, 0, 0)", "equivalent_wavevectors": 6, "frequency_cm-1": 15, "speed_km_per_s": 2.9, "lifetime_ps": 230, "percent_of_heat": 3.1}, {"branch": 2, "at": "q = (1/11, 1/11, 0)", "equivalent_wavevectors": 12, "frequency_cm-1": 22, "speed_km_per_s": 2.9, "lifetime_ps": 80, "percent_of_heat": 2.0}, {"branch": 1, "at": "q = (2/11, 1/11, 1/11)", "equivalent_wavevectors": 24, "frequency_cm-1": 31, "speed_km_per_s": 2.5, "lifetime_ps": 74, "percent_of_heat": 1.9}, {"branch": 3, "at": "q = (1/11, 1/11, 0)", "equivalent_wavevectors": 12, "frequency_cm-1": 34, "speed_km_per_s": 4.4, "lifetime_ps": 33, "percent_of_heat": 1.8}], "heat_capacity_weighted_anharmonic_linewidth_percent_of_frequency": 1.4, "cubic_forces_at_classical_thermal_displacements_percent_of_harmonic": 25, "four_phonon_percent_of_heat_carrying_phonons_scattering": 16, "tunnelling_percent_of_conductivity": 2}, "ground_state": {"method": "r²SCAN", "program": "dft", "energy_above_hull_meV_per_atom": 17, "magnetic_order": "none"}, "notes_on_the_results": {"notes": ["The conductivity would be 22% higher without four-phonon scattering, and 2% lower in the relaxation-time approximation.", "Our own correction for the longest sound waves, which phono3py's mesh samples poorly, gives 10% of the conductivity.", "By the fitted force constants, the lowest optical mode at Γ is 81 cm⁻¹, with 72% of its kinetic energy on Te and 26% on Zn; and the lowest mode of the waves that double the cell, at R, is 58 cm⁻¹, with 68% of its kinetic energy on Te and 31% on Zn.", "A separate calculation of its harmonic spectrum, by frozen waves, found no imaginary mode at its own wavevectors."]}, "run_times": {"this_property": ["Drawing of randomly displaced supercells: 1 s on 4 vCPUs (AMD EPYC).", "r²SCAN single point, 36 runs: from 8 s (40 atoms, 9 k-points) to 29 s (40 atoms, 16 k-points) on 16 vCPUs (AMD EPYC), summing to 7.1 min.", "r²SCAN single point, 46 runs: from 14 s (24 atoms, 2×2×2 k-mesh) to 28 s (40 atoms, 6 k-points) on 4 vCPUs (AMD EPYC), summing to 16 min.", "r²SCAN DFPT permittivity and Born charges with their ground state (8 atoms, 5×5×5 k-mesh, further k-points of its own for the field's response): 22 s on 4 vCPUs (AMD EPYC).", "phono3py and FourPhonon, phonon Boltzmann transport with three-phonon scattering and randomly sampled four-phonon processes, after a fit of force constants to given forces (8 atoms, 1,331 three-phonon q-points): 54 s on 16 vCPUs (AMD EPYC).", "Together these used 3.3 vCPU-hours."]}}